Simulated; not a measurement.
{"formula": "Ba2La2NiW2O12", "space_group": "R-3m", "property": "dielectric response", "method": {"name": "r²SCAN+U (U = 2.4 eV on Ni and 3 eV on W) finite displacements for the vibrations and the Born charges, by forces and Berry phases, and HSE06 perturbation theory for the electronic permittivity, at 0 K, in its magnetic order", "program": "dft", "known_error": "In our tests of this method on magnetic insulators in which HSE06 gave a value, most of them with a U, the electronic permittivity was typically 5% from the measured one (12 crystals, whose mean errors reached 10%), and the static one typically 7% (15, many measured at room temperature, whose mean errors reached 21%)."}, "notes": ["Perturbation theory here doesn't take r²SCAN with spin, so the electronic permittivity is HSE06's, on the same structure.", "The indices and the reflectance, at normal incidence, hold well below the gap and above the vibrations, and the polarisability is by Clausius and Mossotti's relation. A single permittivity is a mean over directions, and the single index and the reflectance follow from the mean electronic permittivity. The principal indices are listed lowest first, and the birefringence is their spread.", "Tensors have x along a and y in the plane of a and b, and a Born tensor is that of the atom at its site's listed position, with a row for each direction of the field. An element's sites are numbered in the structure's order.", "The listed frequencies are harmonic, at Γ and transverse, with each degenerate set given once, and a negative one is imaginary. Stability away from Γ wasn't calculated.", "The values leave out spin–orbit coupling.", "The remaining notes are on the crystal's structure and ground state.", "In our tests on oxides of divalent Mn or Ni, the gap in r²SCAN with a U was mostly too narrow, by up to 1.8 eV.", "r²SCAN+U can choose the wrong magnetic order, or give one to a crystal that really has none."], "caution": "The crystal's structure or ground state is in some doubt; see the notes after the results.", "values": {"static_permittivity": null, "electronic_permittivity": 4.45, "ionic_permittivity": null, "refractive_index": 2.11, "principal_refractive_indices": [2.052, 2.138, 2.138], "birefringence": 0.087, "reflectance_below_the_gap": 0.127, "electronic_polarisability_Å3_per_formula_unit": 32.3, "static_permittivity_tensor": null, "electronic_permittivity_tensor": [[4.57, 0, 0], [0, 4.57, 0], [0, 0, 4.21]], "born_charges_e": [{"site": "Ba", "mean": 3.15, "tensor": [[3.01, 0, 0], [0, 3.01, 0], [0, 0, 3.41]]}, {"site": "La", "mean": 4.16, "tensor": [[4.4, 0, 0], [0, 4.4, 0], [0, 0, 3.68]]}, {"site": "Ni", "mean": 2.27, "tensor": [[2.56, 0, 0], [0, 2.56, 0], [0, 0, 1.68]]}, {"site": "W", "mean": 6.59, "tensor": [[6.88, 0, 0], [0, 6.88, 0], [0, 0, 6.02]]}, {"site": "O1", "mean": -2.53, "tensor": [[-2.88, 0.43, -0.78], [0.43, -2.38, 0.45], [-0.55, 0.32, -2.35]]}, {"site": "O2", "mean": -2.48, "tensor": [[-2.99, 0.73, -0.65], [0.73, -2.14, 0.38], [-0.87, 0.5, -2.31]]}], "infrared_active_frequencies_cm-1": [49, 98, 98, 144, 144, 231, 240, 262, 280, 292, 410, 460, 610, 634, 688, 851], "permittivity_that_each_adds": null, "other_optical_frequencies_cm-1": [-173, -113, 67, 90, 93, 102, 104, 138, 163, 203, 230, 247, 315, 419, 426, 433, 551, 679, 754, 857], "highest_polar_longitudinal_frequency_cm-1": 860}, "structure": {"cell": {"a": 5.651, "c": 27.442}, "sites": [["Ba", "6c", 0, 0, 0.1329], ["La", "6c", 0, 0, 0.2939], ["Ni", "3a", 0, 0, 0], ["W", "6c", 0, 0, 0.4188], ["O", "18h", 0.1554, 0.8446, 0.6282], ["O", "18h", 0.1677, 0.8323, 0.2157]], "relaxed_in": "r²SCAN+U (U = 2.4 eV on Ni and 3 eV on W)", "starting_structure": "a calculated one from the Materials Project"}, "ground_state": {"method": "r²SCAN+U", "program": "dft", "energy_above_hull_meV_per_atom": 20, "magnetic_order": "ferromagnetic", "kind_of_order_is_decided_in_this_method": false}, "notes_on_the_results": {"notes": ["The static permittivity is too unsure to count as a result. A vibration at Γ is imaginary, at 173i cm⁻¹, so in r²SCAN+U the crystal would distort, unless zero-point motion or heat holds it. The ions' response holds only at a minimum. Moving the atoms along the vibration at 173i cm⁻¹ would lower the space group to R-3. As calculated, the static permittivity would be 86.1 in the plane of a and b and 24.2 along c, with a mean of 65.5.", "The lowest optical vibration's kinetic energy is 100% O, and the highest one's 99% O.", "By site, the lowest vibration's kinetic energy is 88% O1 and 12% O2.", "The structure's symmetry forbids piezoelectricity.", "For comparison, the crystal was relaxed again and calculated wholly in PBEsol, with a U of 6.2 eV on Ni and 6.2 eV on W. Its volume there is 2.0% smaller. Its gap on the k-mesh is then 3.09 eV. That gives a mean electronic permittivity of 5.09 and no firm static one, with the lowest vibration at 182i cm⁻¹. That relaxation, and any run in PBEsol with phonons or Berry phases, count in this record's times, but not in its values.", "The remaining notes are on the crystal's structure and ground state.", "The magnetic order is undecided, since the lowest states are too close to rank with confidence."]}, "run_times": {"this_property": ["r²SCAN+U finite-difference Γ-point phonons with their ground state (19 atoms, 32 k-points, spin-polarised): 66 s on 16 vCPUs (AMD EPYC).", "r²SCAN+U single point with Berry-phase polarisation (19 atoms, 4×4×4 k-mesh, spin-polarised): 48 s on 4 vCPUs (Intel Xeon).", "r²SCAN+U single point with Berry-phase polarisation, 15 runs (19 atoms, 4×4×4 k-mesh, spin-polarised): 16 s to 1.8 min each on 16 vCPUs, summing to 11 min.", "HSE06 single point (19 atoms, 16 k-points, spin-polarised): 28 s on 16 vCPUs (Intel Xeon).", "HSE06 DFPT permittivity and Born charges with their ground state (19 atoms, 16 k-points, further k-points of its own for the field's response, spin-polarised): 4.0 min on 32 vCPUs (Intel Xeon).", "PBEsol+U single point, 2 runs (19 atoms, spin-polarised): 7 s (32 k-points) and 20 s (196 k-points) on 4 vCPUs.", "PBEsol+U relaxation (19 atoms, 32 k-points, spin-polarised, 8 steps): 17 s on 4 vCPUs (Intel Xeon 6975P-C).", "PBEsol+U single point with band energies, 2 runs (19 atoms, 196 k-points, spin-polarised): 53 s (bands at 48 k-points) and 74 s (bands at 20 k-points) on 4 vCPUs.", "PBEsol+U DFPT Γ-point phonons, permittivity and Born charges with their ground state (19 atoms, 32 k-points, further k-points of its own for the field's response, spin-polarised): 1.9 min on 16 vCPUs (Intel Xeon).", "Together these used 6.2 vCPU-hours."]}}